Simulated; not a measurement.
{"formula": "Ba5As2PO", "space_group": "Cmc2_1", "property": "a calculation that gave no result", "of": {"calculation": "a fit to the energies of spin orders", "settings": {"transition": "Néel"}}, "method": {"name": "a fit to the energies of spin orders, for the crystal as relaxed in r²SCAN+rVV10", "program": "The DFT code for the ground state"}, "notes": ["The remaining notes are on the crystal's structure and ground state.", "r²SCAN+rVV10 can choose the wrong magnetic order, or give one to a crystal that really has none."], "caution": "The crystal's structure or ground state is in some doubt; see the notes after the results.", "structure": {"cell": {"a": 4.954, "b": 18.6, "c": 12.238}, "sites": [["Ba", "4a", 0, 0.0436, 0], ["Ba", "4a", 0, 0.1457, 0.2877], ["Ba", "4a", 0, 0.1438, 0.6654], ["Ba", "4a", 0, 0.2398, 0.9667], ["Ba", "4a", 0, 0.4981, 0.2427], ["As", "4a", 0, 0.3294, 0.6107], ["As", "4a", 0, 0.4128, 0.9817], ["P", "4a", 0, 0.3373, 0.3484], ["O", "4a", 0, -0.0104, 0.7013]], "relaxed_in": "r²SCAN+rVV10", "starting_structure": "a calculated one from the Alexandria database"}, "ground_state": {"method": "r²SCAN+rVV10", "program": "dft", "energy_above_hull_meV_per_atom": 78, "magnetic_order": "antiferromagnetic"}, "notes_on_the_results": {"notes": ["The calculation in r²SCAN+rVV10 gave no ordering temperature. The couplings were to be fitted to the energies of collinear orders. 13 runs were made, in cells of up to 36 atoms, of which 7 are left out, for moments that changed their sizes or directions. The k-meshes have 16 to 48 points. That leaves too few to fix the couplings, so there are no values. Spins that turn over or change size with their order don't follow a Heisenberg model.", "The remaining notes are on the crystal's structure and ground state.", "The crystal's relaxation moved far from the starting structure.", "In r²SCAN+rVV10, a gap as narrow as this crystal's is often half the real one, or less."]}, "run_times": {"this_calculation": ["r²SCAN+rVV10 single point, 13 runs (spin-polarised): from 18 s (18 atoms, 48 k-points) to 57 s (36 atoms, 16 k-points) on 16 vCPUs, summing to 6.5 min."]}}